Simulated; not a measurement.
{"material": "amorphous Sr₀.₆Ta₀.₄O₁.₆ on Si", "family": "amorphous insulators on silicon, germanium and other cubic channels", "design": {"channel": "Si", "host": "Sr", "guest": "Ta", "share": 0.4, "nitrogen": 0}, "what": "one periodic stack of amorphous Sr₀.₆Ta₀.₄O₁.₆ and Si(001), with two interfaces", "formula": "Sr24Ta16O80Si88", "method": "A stack is periodic, with two abrupt interfaces on Si(001), and has no native oxide, interlayer, hydrogen or fixed charge. The insulator has just enough extra anions to take the electrons of the faces' cut bonds. The insulator was melted and quenched between the faces by the learned potential PET-MAD, with every mass set to 25 u, under restraints that keep the channel whole, its back bonds free of anions, the anions apart and the film unpolarised. Then r²SCAN relaxed it for up to about eight steps at one k-point, with the channel's inner planes held, and lined up the two sides by the potentials at their atoms. The insulator's edges are medians over 6 cells of the glass alone, which PET-MAD quenched and r²SCAN relaxed. They are from PBE0 with 1/ε∞ of exact exchange, in one snapshot of PET-MAD's zero-point and 300 K vibrations. The channel's edges are HSE06's at r²SCAN's lattice, with the valence edge raised as spin–orbit coupling raises r²SCAN's. The code is our DFT code, but for the channel's lattice and spin–orbit shift and the glass's ε∞, which are VASP's.", "check_against_measurements": {"summary": "This method failed its check, against internal photoemission from one group on 12 channels and photoemission from seven groups on silicon. Between channels, a change in the insulator's conduction edge over the channel's valence edge was 0.68 eV off (root mean square), where 0.5 was allowed and predicting no change gives 0.70. A change of insulator was 0.69 eV off for electrons, against 0.64, and 0.87 for holes, against 0.92. Without silica, both were about twice as far off as predicting no change. Against internal photoemission, the conduction edges of insulators other than silica lay 0.5 eV too low on silicon, on average, and 0.5 eV too high on germanium. Barriers for holes were 0.7 eV too high on average, and Al₂O₃'s and HfO₂'s on silicon 0.9 to 2.3 eV too high. Nine of the alloy channels weren't compared, SiGe among them. The channel's gap, which the barrier for electrons subtracts, is unchecked, as are the density, the permittivity and the bonds.", "properties": {}}, "caveats": ["The potential feels no long-range field, and it sets where the ions near the interface end up, and so the interface's dipole. Melting eight pairs again in r²SCAN moved their mean barriers by up to 0.7 eV, and the standard errors leave that out.", "A stack has a gap if r²SCAN gives it over 0.3 eV at its one k-point. The others are averaged in, and the mean is unsound if they are the majority.", "By our own rule, a cell is partly crystallised if its cations' strongest Bragg peak is over half a perfect crystal's. Glassy ones have 0.15 to 0.4 of it, and some lie between.", "The hybrid's gaps of these glasses can miss those of real films by about 2 eV either way. Silica's is 9.9 eV against a measured 8.9 (Afanas'ev and Stesmans, 2000)."], "this_stack": {"electron_barrier_ev": 1.131, "hole_barrier_ev": 3.915, "r2scan_gap_at_one_k_point_ev": 1.083}, "mean_of_all_stacks": {"electron_barrier_ev": 1.195, "hole_barrier_ev": 3.852, "percent_with_a_gap": 100.0}, "partly_crystallised": false, "strongest_bragg_peak_of_the_cations": 0.29, "mean_atom_of_the_channel_faces": {"bonds_to_insulator_anions": 2.062, "bonds_to_insulator_cations": 0.0, "bonds_along_the_face": 0.0, "share_with_under_four_bonds": 0.0}, "largest_force_left_ev_angstrom": 0.226, "quench_ps": 13.8, "structure_from_learned_potential": {"lattice_angstrom": [[10.88, 0.0, 0.0], [0.0, 10.88, 0.0], [0.0, 0.0, 34.01]], "sites_fractional": [["Si", 0.9682, 0.9821, 0.4081], ["Si", 0.2644, 0.2696, 0.4012], ["Si", 0.9999, 0.5006, 0.4035], ["Si", 0.2289, 0.7138, 0.3966], ["Si", 0.5007, 0.0026, 0.4047], ["Si", 0.7866, 0.2748, 0.4007], ["Si", 0.4669, 0.4846, 0.3943], ["Si", 0.7512, 0.7802, 0.4018], ["Si", 0.124, 0.3781, 0.3608], ["Si", 0.3704, 0.1215, 0.3629], ["Si", 0.1199, 0.8778, 0.3665], ["Si", 0.3688, 0.6237, 0.3536], ["Si", 0.6251, 0.3722, 0.3623], ["Si", 0.8766, 0.1207, 0.3613], ["Si", 0.6206, 0.8857, 0.3591], ["Si", 0.8691, 0.6292, 0.3654], ["Si", 0.0021, 0.2482, 0.321], ["Si", 0.2448, 0.9984, 0.3225], ["Si", 0.9973, 0.7515, 0.3231], ["Si", 0.2446, 0.4942, 0.3176], ["Si", 0.499, 0.2455, 0.3217], ["Si", 0.7506, 0.0027, 0.3195], ["Si", 0.5025, 0.7533, 0.3192], ["Si", 0.7488, 0.5032, 0.3223], ["Si", 0.125, 0.125, 0.2799], ["Si", 0.375, 0.375, 0.2799], ["Si", 0.125, 0.625, 0.2799], ["Si", 0.375, 0.875, 0.2799], ["Si", 0.625, 0.125, 0.2799], ["Si", 0.875, 0.375, 0.2799], ["Si", 0.625, 0.625, 0.2799], ["Si", 0.875, 0.875, 0.2799], ["Si", 0.0, 0.0, 0.2399], ["Si", 0.25, 0.25, 0.2399], ["Si", 0.0, 0.5, 0.2399], ["Si", 0.25, 0.75, 0.2399], ["Si", 0.5, 0.0, 0.2399], ["Si", 0.75, 0.25, 0.2399], ["Si", 0.5, 0.5, 0.2399], ["Si", 0.75, 0.75, 0.2399], ["Si", 0.125, 0.375, 0.1999], ["Si", 0.375, 0.125, 0.1999], ["Si", 0.125, 0.875, 0.1999], ["Si", 0.375, 0.625, 0.1999], ["Si", 0.625, 0.375, 0.1999], ["Si", 0.875, 0.125, 0.1999], ["Si", 0.625, 0.875, 0.1999], ["Si", 0.875, 0.625, 0.1999], ["Si", 0.0, 0.25, 0.1599], ["Si", 0.25, 0.0, 0.1599], ["Si", 0.0, 0.75, 0.1599], ["Si", 0.25, 0.5, 0.1599], ["Si", 0.5, 0.25, 0.1599], ["Si", 0.75, 0.0, 0.1599], ["Si", 0.5, 0.75, 0.1599], ["Si", 0.75, 0.5, 0.1599], ["Si", 0.125, 0.125, 0.12], ["Si", 0.375, 0.375, 0.12], ["Si", 0.125, 0.625, 0.12], ["Si", 0.375, 0.875, 0.12], ["Si", 0.625, 0.125, 0.12], ["Si", 0.875, 0.375, 0.12], ["Si", 0.625, 0.625, 0.12], ["Si", 0.875, 0.875, 0.12], ["Si", 0.0009, 0.9994, 0.0781], ["Si", 0.2476, 0.2502, 0.0796], ["Si", 0.0032, 0.5019, 0.0811], ["Si", 0.2465, 0.7494, 0.0776], ["Si", 0.4972, 0.0046, 0.0796], ["Si", 0.7459, 0.2485, 0.0799], ["Si", 0.4979, 0.5035, 0.0784], ["Si", 0.7474, 0.7498, 0.0799], ["Si", 0.1265, 0.3809, 0.0401], ["Si", 0.3659, 0.1225, 0.0387], ["Si", 0.1221, 0.8726, 0.0355], ["Si", 0.3685, 0.6225, 0.0359], ["Si", 0.6195, 0.371, 0.0394], ["Si", 0.8647, 0.1199, 0.0393], ["Si", 0.6216, 0.8779, 0.0405], ["Si", 0.8798, 0.6254, 0.0419], ["Si", 0.9818, 0.2648, 0.006], ["Si", 0.2647, 0.9799, 0.9943], ["Si", 0.9741, 0.7646, 0.9966], ["Si", 0.265, 0.4755, 0.9936], ["Si", 0.4724, 0.2647, 0.9995], ["Si", 0.7615, 0.9733, 0.9961], ["Si", 0.4806, 0.7719, 0.001], ["Si", 0.7781, 0.4738, 0.0056], ["Ta", 0.5419, 0.0944, 0.5542], ["Sr", 0.6021, 0.6404, 0.7598], ["Sr", 0.1284, 0.3247, 0.8303], ["O", 0.2189, 0.1786, 0.8834], ["O", 0.8688, 0.8707, 0.9908], ["Sr", 0.2149, 0.0482, 0.4917], ["Ta", 0.4469, 0.7858, 0.8311], ["O", 0.1896, 0.8245, 0.734], ["Sr", 0.1248, 0.8431, 0.8698], ["O", 0.1629, 0.5671, 0.681], ["O", 0.3069, 0.7146, 0.4391], ["O", 0.6303, 0.3924, 0.7648], ["O", 0.1332, 0.0906, 0.7383], ["O", 0.4598, 0.24, 0.7247], ["Ta", 0.276, 0.1846, 0.7203], ["O", 0.1118, 0.9943, 0.5559], ["O", 0.7398, 0.5446, 0.9655], ["O", 0.509, 0.5534, 0.4358], ["O", 0.3297, 0.7313, 0.8759], ["O", 0.8508, 0.885, 0.4191], ["O", 0.3812, 0.8798, 0.9857], ["Ta", 0.6081, 0.5819, 0.9278], ["O", 0.9331, 0.7661, 0.8401], ["O", 0.8788, 0.3676, 0.987], ["O", 0.2075, 0.5139, 0.9506], ["O", 0.5719, 0.0993, 0.4321], ["O", 0.9123, 0.9708, 0.6578], ["O", 0.9597, 0.7791, 0.591], ["O", 0.4148, 0.5185, 0.7581], ["O", 0.0091, 0.4832, 0.4512], ["O", 0.214, 0.8405, 0.6173], ["Sr", 0.9964, 0.2766, 0.4696], ["Ta", 0.9345, 0.6023, 0.8231], ["O", 0.1898, 0.2988, 0.6072], ["Ta", 0.4565, 0.3558, 0.769], ["O", 0.8129, 0.2269, 0.688], ["Ta", 0.7101, 0.6317, 0.6648], ["Sr", 0.9206, 0.5627, 0.5948], ["O", 0.6568, 0.0201, 0.6756], ["Sr", 0.4951, 0.9947, 0.9275], ["O", 0.703, 0.662, 0.6109], ["Ta", 0.1136, 0.8365, 0.5733], ["O", 0.8813, 0.4911, 0.8599], ["O", 0.7715, 0.2397, 0.4474], ["Sr", 0.7383, 0.0283, 0.4736], ["O", 0.1075, 0.6182, 0.8826], ["Sr", 0.0658, 0.7827, 0.6719], ["O", 0.4705, 0.7124, 0.5048], ["O", 0.3516, 0.0395, 0.76], ["O", 0.5953, 0.2088, 0.5184], ["Sr", 0.5528, 0.3049, 0.4597], ["O", 0.1865, 0.7373, 0.5358], ["O", 0.6119, 0.7393, 0.6938], ["Sr", 0.4293, 0.3015, 0.8964], ["Sr", 0.831, 0.395, 0.7376], ["Sr", 0.7673, 0.8847, 0.6059], ["O", 0.0671, 0.9916, 0.8068], ["Sr", 0.5684, 0.0809, 0.821], ["O", 0.6872, 0.6713, 0.8912], ["Sr", 0.6648, 0.4597, 0.8376], ["O", 0.5202, 0.6344, 0.8272], ["O", 0.1463, 0.2323, 0.5245], ["O", 0.1432, 0.5266, 0.6017], ["O", 0.2129, 0.2164, 0.4418], ["O", 0.9964, 0.0422, 0.4507], ["Sr", 0.7941, 0.8781, 0.8865], ["Sr", 0.4799, 0.9269, 0.7108], ["Sr", 0.9691, 0.5091, 0.9268], ["O", 0.893, 0.3773, 0.3994], ["O", 0.1176, 0.6218, 0.4075], ["Ta", 0.2705, 0.5781, 0.8968], ["O", 0.715, 0.0069, 0.9524], ["Ta", 0.1502, 0.3698, 0.5561], ["O", 0.2215, 0.3125, 0.6861], ["O", 0.7984, 0.0396, 0.8286], ["O", 0.5543, 0.7258, 0.9624], ["Ta", 0.0889, 0.1418, 0.9173], ["O", 0.9336, 0.2374, 0.7891], ["O", 0.2717, 0.465, 0.5315], ["O", 0.6682, 0.9763, 0.5499], ["O", 0.5174, 0.1559, 0.6046], ["O", 0.4813, 0.3024, 0.8207], ["O", 0.2754, 0.2993, 0.7676], ["O", 0.5264, 0.2038, 0.9605], ["O", 0.9845, 0.2669, 0.9003], ["Ta", 0.8129, 0.0588, 0.6916], ["O", 0.4349, 0.5513, 0.9215], ["Ta", 0.2231, 0.4459, 0.646], ["O", 0.9959, 0.431, 0.5431], ["Sr", 0.7357, 0.2226, 0.9248], ["O", 0.3856, 0.0393, 0.5417], ["O", 0.3317, 0.078, 0.6796], ["Sr", 0.2751, 0.0888, 0.6082], ["O", 0.4518, 0.897, 0.4362], ["O", 0.2777, 0.8574, 0.8127], ["O", 0.5389, 0.8916, 0.8618], ["O", 0.8446, 0.0113, 0.745], ["O", 0.5816, 0.1428, 0.884], ["Sr", 0.5712, 0.2751, 0.6637], ["Sr", 0.1674, 0.5925, 0.4814], ["O", 0.0079, 0.7079, 0.9555], ["Ta", 0.4852, 0.7265, 0.4531], ["O", 0.5062, 0.8376, 0.7806], ["Sr", 0.2161, 0.5878, 0.7489], ["O", 0.6619, 0.7555, 0.4409], ["O", 0.3748, 0.3751, 0.4129], ["O", 0.3694, 0.3685, 0.9849], ["O", 0.057, 0.1953, 0.972], ["O", 0.6327, 0.4203, 0.9066], ["O", 0.3821, 0.4814, 0.6344], ["O", 0.6832, 0.4707, 0.6802], ["O", 0.8081, 0.5801, 0.7862], ["O", 0.2307, 0.031, 0.951], ["Sr", 0.356, 0.6248, 0.5713], ["O", 0.0025, 0.0037, 0.9013], ["Ta", 0.9173, 0.0709, 0.7926], ["Ta", 0.2072, 0.9512, 0.77], ["O", 0.2852, 0.4484, 0.8639], ["O", 0.0692, 0.5322, 0.7969], ["O", 0.8764, 0.6553, 0.6737]]}, "structure_after_r2scan": {"lattice_angstrom": [[10.88, 0.0, 0.0], [0.0, 10.88, 0.0], [0.0, 0.0, 34.01]], "sites_fractional": [["Si", 0.9739, 0.9861, 0.4069], ["Si", 0.2695, 0.2715, 0.4006], ["Si", 0.0085, 0.5046, 0.4034], ["Si", 0.2347, 0.7176, 0.3945], ["Si", 0.5086, 0.0066, 0.4029], ["Si", 0.794, 0.2796, 0.4006], ["Si", 0.4705, 0.4875, 0.3935], ["Si", 0.7579, 0.7831, 0.4], ["Si", 0.1285, 0.3803, 0.3608], ["Si", 0.3734, 0.1226, 0.3626], ["Si", 0.124, 0.8808, 0.3656], ["Si", 0.3719, 0.6242, 0.3522], ["Si", 0.6298, 0.3754, 0.3624], ["Si", 0.8793, 0.1239, 0.361], ["Si", 0.6251, 0.8868, 0.3582], ["Si", 0.8741, 0.6304, 0.3656], ["Si", 0.0047, 0.2509, 0.3208], ["Si", 0.2476, 0.0005, 0.3218], ["Si", 0.9994, 0.7527, 0.3228], ["Si", 0.2461, 0.4947, 0.3169], ["Si", 0.5019, 0.2477, 0.3218], ["Si", 0.7538, 0.0054, 0.319], ["Si", 0.5049, 0.755, 0.3188], ["Si", 0.7523, 0.5056, 0.3221], ["Si", 0.125, 0.125, 0.2799], ["Si", 0.375, 0.375, 0.2799], ["Si", 0.125, 0.625, 0.2799], ["Si", 0.375, 0.875, 0.2799], ["Si", 0.625, 0.125, 0.2799], ["Si", 0.875, 0.375, 0.2799], ["Si", 0.625, 0.625, 0.2799], ["Si", 0.875, 0.875, 0.2799], ["Si", 0.0, 0.0, 0.2399], ["Si", 0.25, 0.25, 0.2399], ["Si", 0.0, 0.5, 0.2399], ["Si", 0.25, 0.75, 0.2399], ["Si", 0.5, 0.0, 0.2399], ["Si", 0.75, 0.25, 0.2399], ["Si", 0.5, 0.5, 0.2399], ["Si", 0.75, 0.75, 0.2399], ["Si", 0.125, 0.375, 0.1999], ["Si", 0.375, 0.125, 0.1999], ["Si", 0.125, 0.875, 0.1999], ["Si", 0.375, 0.625, 0.1999], ["Si", 0.625, 0.375, 0.1999], ["Si", 0.875, 0.125, 0.1999], ["Si", 0.625, 0.875, 0.1999], ["Si", 0.875, 0.625, 0.1999], ["Si", 0.0, 0.25, 0.1599], ["Si", 0.25, 0.0, 0.1599], ["Si", 0.0, 0.75, 0.1599], ["Si", 0.25, 0.5, 0.1599], ["Si", 0.5, 0.25, 0.1599], ["Si", 0.75, 0.0, 0.1599], ["Si", 0.5, 0.75, 0.1599], ["Si", 0.75, 0.5, 0.1599], ["Si", 0.125, 0.125, 0.12], ["Si", 0.375, 0.375, 0.12], ["Si", 0.125, 0.625, 0.12], ["Si", 0.375, 0.875, 0.12], ["Si", 0.625, 0.125, 0.12], ["Si", 0.875, 0.375, 0.12], ["Si", 0.625, 0.625, 0.12], ["Si", 0.875, 0.875, 0.12], ["Si", 0.0025, 0.9969, 0.0781], ["Si", 0.2484, 0.2496, 0.0796], ["Si", 0.0068, 0.4983, 0.0808], ["Si", 0.2481, 0.7471, 0.0776], ["Si", 0.5007, 0.0017, 0.0803], ["Si", 0.7476, 0.2465, 0.08], ["Si", 0.4988, 0.502, 0.0786], ["Si", 0.7499, 0.7479, 0.0802], ["Si", 0.1278, 0.3767, 0.0381], ["Si", 0.3713, 0.1222, 0.0403], ["Si", 0.1241, 0.8693, 0.0352], ["Si", 0.3706, 0.6204, 0.0354], ["Si", 0.6202, 0.369, 0.0397], ["Si", 0.8674, 0.1179, 0.0393], ["Si", 0.6236, 0.8744, 0.0407], ["Si", 0.8824, 0.6222, 0.0425], ["Si", 0.9804, 0.2617, 0.004], ["Si", 0.2712, 0.9818, 0.9978], ["Si", 0.9761, 0.7569, 0.9963], ["Si", 0.2707, 0.4721, 0.9929], ["Si", 0.4757, 0.261, 0.9998], ["Si", 0.7658, 0.9692, 0.9977], ["Si", 0.4815, 0.7717, 0.0008], ["Si", 0.7775, 0.4738, 0.007], ["Ta", 0.5562, 0.0926, 0.5539], ["Sr", 0.6271, 0.6297, 0.7582], ["Sr", 0.1588, 0.2997, 0.8286], ["O", 0.2563, 0.1496, 0.8832], ["O", 0.8715, 0.8649, 0.9887], ["Sr", 0.2291, 0.0532, 0.4922], ["Ta", 0.4527, 0.7771, 0.8241], ["O", 0.1836, 0.8174, 0.7242], ["Sr", 0.1461, 0.838, 0.8615], ["O", 0.1512, 0.5488, 0.6887], ["O", 0.317, 0.7219, 0.4363], ["O", 0.6564, 0.3882, 0.7575], ["O", 0.1529, 0.0834, 0.7322], ["O", 0.4884, 0.222, 0.7235], ["Ta", 0.3028, 0.1753, 0.7173], ["O", 0.1199, 0.0061, 0.5579], ["O", 0.7361, 0.5507, 0.9682], ["O", 0.5125, 0.5586, 0.4347], ["O", 0.3331, 0.7141, 0.869], ["O", 0.8571, 0.8877, 0.4178], ["O", 0.3833, 0.8811, 0.9854], ["Ta", 0.6125, 0.5824, 0.9286], ["O", 0.9524, 0.7546, 0.8407], ["O", 0.8751, 0.3674, 0.9869], ["O", 0.215, 0.5123, 0.9493], ["O", 0.5835, 0.1056, 0.4289], ["O", 0.9465, 0.967, 0.6544], ["O", 0.9644, 0.7738, 0.5794], ["O", 0.4327, 0.5058, 0.7555], ["O", 0.0195, 0.4881, 0.4514], ["O", 0.2246, 0.8159, 0.6094], ["Sr", 0.0078, 0.2832, 0.4705], ["Ta", 0.9589, 0.5871, 0.8282], ["O", 0.213, 0.3058, 0.6073], ["Ta", 0.4846, 0.3462, 0.7661], ["O", 0.8484, 0.2195, 0.6901], ["Ta", 0.6807, 0.6311, 0.652], ["Sr", 0.9061, 0.557, 0.5853], ["O", 0.6954, 0.0138, 0.6741], ["Sr", 0.5074, 0.9853, 0.9262], ["O", 0.6361, 0.687, 0.6023], ["Ta", 0.1203, 0.8408, 0.5668], ["O", 0.8875, 0.4841, 0.8644], ["O", 0.7786, 0.2465, 0.4476], ["Sr", 0.7489, 0.0337, 0.471], ["O", 0.112, 0.6011, 0.8778], ["Sr", 0.0715, 0.7492, 0.6629], ["O", 0.4804, 0.7174, 0.5037], ["O", 0.365, 0.0172, 0.7556], ["O", 0.6007, 0.2059, 0.5166], ["Sr", 0.5614, 0.3067, 0.4576], ["O", 0.1959, 0.7675, 0.5248], ["O", 0.599, 0.7166, 0.6919], ["Sr", 0.4457, 0.2952, 0.8971], ["Sr", 0.8793, 0.3824, 0.7463], ["Sr", 0.7839, 0.8815, 0.6049], ["O", 0.0913, 0.9771, 0.8031], ["Sr", 0.5895, 0.0734, 0.8227], ["O", 0.6943, 0.6719, 0.8926], ["Sr", 0.6783, 0.4614, 0.8396], ["O", 0.5364, 0.63, 0.8243], ["O", 0.1805, 0.2477, 0.5251], ["O", 0.1043, 0.5131, 0.6099], ["O", 0.2191, 0.2193, 0.4417], ["O", 0.0008, 0.0456, 0.45], ["Sr", 0.8523, 0.8381, 0.9077], ["Sr", 0.5099, 0.9225, 0.7086], ["Sr", 0.9901, 0.4849, 0.9279], ["O", 0.9035, 0.379, 0.4], ["O", 0.1242, 0.6269, 0.4074], ["Ta", 0.2787, 0.5672, 0.894], ["O", 0.7226, 0.0018, 0.9531], ["Ta", 0.1627, 0.3811, 0.5578], ["O", 0.2514, 0.3067, 0.6846], ["O", 0.8142, 0.0271, 0.827], ["O", 0.5521, 0.7298, 0.9608], ["Ta", 0.1171, 0.132, 0.9155], ["O", 0.956, 0.2195, 0.7893], ["O", 0.2746, 0.4963, 0.5391], ["O", 0.6838, 0.9776, 0.5495], ["O", 0.5403, 0.1567, 0.6041], ["O", 0.5127, 0.3009, 0.8183], ["O", 0.3065, 0.2779, 0.7664], ["O", 0.5307, 0.1976, 0.961], ["O", 0.0383, 0.265, 0.891], ["Ta", 0.8525, 0.0506, 0.6905], ["O", 0.4397, 0.5487, 0.9197], ["Ta", 0.2204, 0.4504, 0.6481], ["O", 0.0052, 0.4238, 0.5401], ["Sr", 0.7396, 0.2175, 0.9295], ["O", 0.3994, 0.0327, 0.544], ["O", 0.3593, 0.0697, 0.6764], ["Sr", 0.2873, 0.0939, 0.6073], ["O", 0.4634, 0.905, 0.4368], ["O", 0.2838, 0.8126, 0.7989], ["O", 0.5093, 0.8967, 0.8577], ["O", 0.8713, 0.9934, 0.7436], ["O", 0.5986, 0.1396, 0.885], ["Sr", 0.615, 0.253, 0.6648], ["Sr", 0.1843, 0.5955, 0.4796], ["O", 0.9961, 0.7024, 0.9529], ["Ta", 0.4937, 0.7329, 0.4519], ["O", 0.5297, 0.8304, 0.7767], ["Sr", 0.234, 0.5971, 0.7534], ["O", 0.6703, 0.7557, 0.4394], ["O", 0.3786, 0.3785, 0.4126], ["O", 0.3734, 0.3641, 0.9834], ["O", 0.0375, 0.2008, 0.9649], ["O", 0.6415, 0.4199, 0.9083], ["O", 0.3602, 0.5272, 0.6336], ["O", 0.6862, 0.4622, 0.6554], ["O", 0.8307, 0.5677, 0.7903], ["O", 0.2335, 0.0425, 0.956], ["Sr", 0.39, 0.6628, 0.5724], ["O", 0.0309, 0.9947, 0.8986], ["Ta", 0.9353, 0.0533, 0.7924], ["Ta", 0.2152, 0.9365, 0.7612], ["O", 0.2997, 0.4348, 0.8626], ["O", 0.0798, 0.5071, 0.7964], ["O", 0.8451, 0.6809, 0.6517]]}, "definitions": "The barrier for holes is the channel's valence edge less the insulator's, and that for electrons is the insulator's conduction edge less the channel's. By our own rule, the glass's valence edge passes over one filled level for every 20 anions, which in oxides usually puts it 0.2 to 0.7 eV under the highest, and with nitrogen can put it further. Its conduction edge passes over up to as many empty levels that are spread over fewer than ten atoms.", "run_times": ["r²SCAN and HSE06 on the channel's crystal in our DFT code (8 atoms): 26 s on 16 vCPUs (Intel Xeon).", "melt, quench and vibrations of the glass with PET-MAD, 6 runs (104 atoms): 2,223 to 2,954 s each on 4 vCPUs (AMD EPYC).", "r²SCAN relaxation of the glass in our DFT code, 6 runs (104 atoms): 167 to 684 s each on 16 vCPUs (AMD EPYC).", "levels of the glass in our DFT code, once with HSE06 and twice with dielectric-dependent PBE0, 6 runs (104 atoms): 292 to 450 s each on 16 vCPUs (AMD EPYC).", "melt and quench of the insulator on the channel with PET-MAD, 10 runs (208 atoms): 843 to 2,215 s each on 16 vCPUs (AMD EPYC, Intel Xeon).", "r²SCAN relaxation of the stack in our DFT code, 10 runs (208 atoms): 135 to 441 s each on 16 vCPUs (AMD EPYC, Intel Xeon)."]}